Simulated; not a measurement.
{"material": "amorphous La₀.₇Si₀.₃O₁.₆₅ on GaN", "family": "amorphous insulators on GaN and silicon carbide", "design": {"channel": "GaN", "host": "La", "guest": "Si", "share": 0.3, "nitrogen": 0}, "what": "one cell of amorphous La₀.₇Si₀.₃O₁.₆₅", "formula": "La26O61Si11", "method": "Quenched from the melt with the learned potential PET-MAD, which also gave the vibrations, and relaxed with its cell in r²SCAN (our DFT code). The gap with vibrations is from one snapshot, so its difference from the gap at rest is noisy. A gap is at Γ. It passes over one filled level for every 20 anions, and up to as many empty ones that are spread over fewer than ten atoms. The optical permittivity is from r²SCAN in VASP.", "check_against_measurements": {"summary": "Barriers for holes were compared with 18 photoemission values from three groups, mostly of simple oxides on GaN. A change of insulator within one group's values was 0.63 eV off, against 1.03 eV for predicting no change, but among the metal oxides alone it was hardly better than predicting no change. Barriers for electrons failed the same check (1.6 eV off, no better than no change), and oxynitrides, the interface's own dipole and the other properties are unchecked.", "properties": {"barrier for holes": {"bar": "missed, with an error in a change of 0.63 eV, where 0.5 was allowed and predicting no change gives 1.03", "least_change_taken_as_resolved": "0.65 eV"}}, "failed": {"barrier for electrons": "an error in a change of 1.63 eV, against a bar of 0.50 and 1.60 for predicting no change"}}, "known_limit": "Against 12 measured cases on GaN and SiC, ten of this method's conduction edges were within about 0.8 eV, as often high as low. MgO's was about 3 eV too low, and that of an oxide of Al and Ti 1.5 eV too high. So a change in the barrier for electrons between insulators was no better than predicting none.", "caveats": ["By our own rule, a cell is partly crystallised if its cations' strongest Bragg peak is over half a perfect crystal's. Glassy ones have 0.15 to 0.4 of it, and some lie between.", "The hybrid's gaps of these glasses can miss those of real films by about 2 eV either way. Silica's is 9.9 eV against a measured 8.9 (Afanas'ev and Stesmans, 2000), and MgO's barriers on GaN are 2.3 eV for holes and 0.1 for electrons, against a measured 1.2 and 2.8 (Supardan and colleagues, 2019)."], "quench_ps": 13.8, "partly_crystallised": false, "density_g_cm3": 5.293, "optical_permittivity_zz": 3.641, "gap_ev": {"r2scan": 4.277, "hse06": 5.364, "dielectric_dependent_pbe0": 6.33, "dielectric_dependent_pbe0_with_vibrations": 6.1}, "cations": {"La": {"anions_around": 7.115, "median_bond_angstrom": 2.522}, "Si": {"anions_around": 4.0, "median_bond_angstrom": 1.628}}, "largest_force_left_ev_angstrom": 0.031, "structure_from_learned_potential": {"lattice_angstrom": [[11.56, 0.0, 0.0], [0.0, 11.56, 0.0], [0.0, 0.0, 11.56]], "sites_fractional": [["La", 0.6312, 0.449, 0.6853], ["O", 0.9618, 0.5929, 0.537], ["O", 0.0708, 0.5813, 0.338], ["Si", 0.9618, 0.645, 0.4072], ["La", 0.0408, 0.463, 0.6849], ["La", 0.6324, 0.8953, 0.7831], ["Si", 0.8804, 0.4425, 0.8925], ["La", 0.6629, 0.5294, 0.2893], ["O", 0.5607, 0.528, 0.1096], ["O", 0.3053, 0.1238, 0.0236], ["O", 0.0402, 0.3299, 0.2075], ["La", 0.2151, 0.168, 0.2135], ["O", 0.4911, 0.9074, 0.6092], ["O", 0.8027, 0.5247, 0.981], ["O", 0.8927, 0.1357, 0.5793], ["Si", 0.3836, 0.4432, 0.3268], ["La", 0.2402, 0.7199, 0.2318], ["O", 0.2684, 0.5622, 0.6535], ["La", 0.406, 0.2797, 0.8199], ["Si", 0.4335, 0.1469, 0.0771], ["O", 0.56, 0.7059, 0.4105], ["O", 0.5785, 0.6668, 0.6545], ["O", 0.2517, 0.8121, 0.4136], ["O", 0.2948, 0.3524, 0.2639], ["Si", 0.3122, 0.4444, 0.5913], ["La", 0.7874, 0.182, 0.7733], ["O", 0.6815, 0.541, 0.5035], ["O", 0.894, 0.0127, 0.3247], ["La", 0.5743, 0.1786, 0.359], ["La", 0.785, 0.9696, 0.5126], ["La", 0.3098, 0.9679, 0.864], ["O", 0.1865, 0.9586, 0.2018], ["Si", 0.6366, 0.6738, 0.524], ["O", 0.2546, 0.7918, 0.7768], ["La", 0.8774, 0.1964, 0.2165], ["La", 0.1718, 0.762, 0.6004], ["O", 0.32, 0.47, 0.4519], ["La", 0.3555, 0.4775, 0.0514], ["O", 0.977, 0.7848, 0.4168], ["O", 0.0422, 0.0905, 0.092], ["La", 0.9629, 0.5146, 0.1543], ["O", 0.7532, 0.3081, 0.6076], ["O", 0.6361, 0.9855, 0.3721], ["O", 0.7808, 0.3906, 0.1943], ["O", 0.7437, 0.7647, 0.5306], ["Si", 0.5024, 0.0484, 0.6186], ["La", 0.5287, 0.7478, 0.0677], ["O", 0.4305, 0.3915, 0.6404], ["O", 0.342, 0.6634, 0.9909], ["O", 0.1308, 0.6004, 0.1003], ["O", 0.203, 0.353, 0.597], ["O", 0.37, 0.5615, 0.2549], ["La", 0.1084, 0.1509, 0.6223], ["O", 0.4674, 0.2773, 0.0372], ["La", 0.6521, 0.3656, 0.0246], ["La", 0.8567, 0.7094, 0.7063], ["O", 0.048, 0.6662, 0.7375], ["O", 0.6982, 0.1532, 0.1182], ["O", 0.6278, 0.2946, 0.8214], ["O", 0.4434, 0.0854, 0.7409], ["O", 0.7157, 0.0423, 0.9117], ["O", 0.4528, 0.1062, 0.5006], ["O", 0.6434, 0.07, 0.6361], ["O", 0.1425, 0.905, 0.9809], ["O", 0.9923, 0.8618, 0.1501], ["La", 0.117, 0.7024, 0.9254], ["O", 0.4288, 0.1326, 0.2167], ["La", 0.0983, 0.2462, 0.9266], ["La", 0.0828, 0.955, 0.3851], ["O", 0.849, 0.3135, 0.938], ["La", 0.4569, 0.8807, 0.3944], ["O", 0.0008, 0.2678, 0.7551], ["La", 0.8152, 0.8442, 0.2401], ["O", 0.75, 0.6928, 0.1103], ["O", 0.8201, 0.9001, 0.7073], ["O", 0.8554, 0.6247, 0.3152], ["Si", 0.847, 0.2566, 0.5181], ["O", 0.511, 0.3889, 0.3422], ["O", 0.2504, 0.3642, 0.9169], ["Si", 0.7864, 0.6703, 0.9771], ["O", 0.1103, 0.953, 0.584], ["O", 0.476, 0.4793, 0.869], ["O", 0.6903, 0.7072, 0.8827], ["O", 0.0162, 0.4667, 0.9113], ["O", 0.5181, 0.0528, 0.0162], ["O", 0.1367, 0.1624, 0.3959], ["O", 0.4756, 0.8358, 0.888], ["La", 0.4156, 0.657, 0.7947], ["O", 0.679, 0.9184, 0.1028], ["O", 0.7809, 0.2247, 0.3978], ["La", 0.12, 0.3816, 0.3902], ["O", 0.4173, 0.8125, 0.2107], ["O", 0.2065, 0.1377, 0.7969], ["Si", 0.6597, 0.0412, 0.0402], ["O", 0.9614, 0.3372, 0.5041], ["O", 0.8402, 0.4842, 0.7644], ["Si", 0.0855, 0.9538, 0.0995], ["O", 0.91, 0.7151, 0.9335]]}, "structure_after_r2scan": {"lattice_angstrom": [[11.478, 0.233, -0.207], [0.233, 11.283, 0.048], [-0.207, 0.048, 11.87]], "sites_fractional": [["La", 0.6249, 0.4245, 0.6706], ["O", 0.021, 0.5652, 0.5021], ["O", 0.0795, 0.5971, 0.3047], ["Si", 0.9785, 0.6442, 0.392], ["La", 0.9833, 0.451, 0.6596], ["La", 0.6048, 0.9457, 0.8142], ["Si", 0.8708, 0.4517, 0.8934], ["La", 0.67, 0.5199, 0.2948], ["O", 0.5585, 0.5295, 0.1116], ["O", 0.3022, 0.1246, 0.0177], ["O", 0.0444, 0.3346, 0.2048], ["La", 0.2149, 0.1668, 0.2125], ["O", 0.5523, 0.9179, 0.6033], ["O", 0.7953, 0.532, 0.9841], ["O", 0.8927, 0.1185, 0.5709], ["Si", 0.3841, 0.4419, 0.3342], ["La", 0.2338, 0.7264, 0.2259], ["O", 0.2917, 0.574, 0.6493], ["La", 0.4078, 0.2745, 0.8216], ["Si", 0.4312, 0.1483, 0.0717], ["O", 0.5867, 0.7014, 0.418], ["O", 0.591, 0.6462, 0.6525], ["O", 0.2483, 0.8023, 0.4121], ["O", 0.2971, 0.351, 0.2695], ["Si", 0.3073, 0.4451, 0.5926], ["La", 0.8059, 0.1694, 0.7771], ["O", 0.7051, 0.5233, 0.506], ["O", 0.888, 0.0204, 0.3286], ["La", 0.5708, 0.1679, 0.3579], ["La", 0.7619, 0.9624, 0.5255], ["La", 0.2817, 0.9566, 0.8681], ["O", 0.1838, 0.9569, 0.206], ["Si", 0.6593, 0.6586, 0.5325], ["O", 0.2397, 0.7807, 0.7772], ["La", 0.8789, 0.2062, 0.2261], ["La", 0.1548, 0.7459, 0.597], ["O", 0.3193, 0.465, 0.4552], ["La", 0.35, 0.4776, 0.0621], ["O", 0.9786, 0.783, 0.4237], ["O", 0.0395, 0.0923, 0.0866], ["La", 0.966, 0.5214, 0.1456], ["O", 0.7941, 0.3179, 0.6213], ["O", 0.6368, 0.9678, 0.3649], ["O", 0.788, 0.3956, 0.1871], ["O", 0.7668, 0.7474, 0.556], ["Si", 0.5039, 0.0576, 0.5946], ["La", 0.5238, 0.7487, 0.071], ["O", 0.421, 0.3711, 0.6418], ["O", 0.3488, 0.6616, 0.9843], ["O", 0.1478, 0.5851, 0.0875], ["O", 0.1886, 0.3696, 0.5992], ["O", 0.3718, 0.5633, 0.2626], ["La", 0.1154, 0.1521, 0.6172], ["O", 0.4632, 0.2826, 0.037], ["La", 0.648, 0.3717, 0.0142], ["La", 0.83, 0.7338, 0.7461], ["O", 0.0174, 0.6622, 0.7263], ["O", 0.6894, 0.162, 0.1383], ["O", 0.6301, 0.272, 0.8101], ["O", 0.4509, 0.0818, 0.7195], ["O", 0.7359, 0.059, 0.9387], ["O", 0.4233, 0.0747, 0.4794], ["O", 0.6222, 0.1315, 0.5732], ["O", 0.1356, 0.8871, 0.9944], ["O", 0.9881, 0.8644, 0.1638], ["La", 0.1184, 0.678, 0.9139], ["O", 0.4301, 0.1272, 0.206], ["La", 0.1036, 0.256, 0.9224], ["La", 0.0812, 0.9581, 0.3874], ["O", 0.847, 0.3172, 0.9314], ["La", 0.4545, 0.8654, 0.3989], ["O", 0.9991, 0.2571, 0.7529], ["La", 0.8071, 0.8521, 0.2536], ["O", 0.7499, 0.6931, 0.1234], ["O", 0.7872, 0.939, 0.7268], ["O", 0.8597, 0.6188, 0.3196], ["Si", 0.8491, 0.2472, 0.5156], ["O", 0.5152, 0.3859, 0.3521], ["O", 0.2528, 0.3743, 0.9133], ["Si", 0.7839, 0.6816, 0.994], ["O", 0.1181, 0.9527, 0.584], ["O", 0.4957, 0.4718, 0.8645], ["O", 0.6861, 0.7357, 0.9037], ["O", 0.0084, 0.4712, 0.9081], ["O", 0.5252, 0.063, 0.0048], ["O", 0.1399, 0.1626, 0.3887], ["O", 0.4608, 0.8448, 0.8849], ["La", 0.4263, 0.6529, 0.7952], ["O", 0.6755, 0.9222, 0.1095], ["O", 0.7676, 0.2404, 0.4017], ["La", 0.1219, 0.3887, 0.39], ["O", 0.4194, 0.8106, 0.2146], ["O", 0.2137, 0.1396, 0.7933], ["Si", 0.6659, 0.0522, 0.0538], ["O", 0.9684, 0.316, 0.4919], ["O", 0.8159, 0.5, 0.7727], ["Si", 0.0785, 0.9506, 0.1049], ["O", 0.9113, 0.7162, 0.955]]}, "run_times": ["r²SCAN and HSE06 on the channel's crystal in our DFT code (4 atoms): 11 s on 16 vCPUs (Intel Xeon).", "melt, quench and vibrations of the glass with PET-MAD, 6 runs (98 atoms): 1,743 to 2,119 s each on 4 vCPUs (AMD EPYC).", "r²SCAN relaxation of the glass in our DFT code, 6 runs (98 atoms): 202 to 848 s each on 16 vCPUs (AMD EPYC, Intel Xeon).", "levels of the glass in our DFT code, once with HSE06 and twice with dielectric-dependent PBE0, 6 runs (98 atoms): 207 to 514 s each on 16 vCPUs (AMD EPYC).", "melt and quench of the insulator on the channel with PET-MAD, 10 runs (283 atoms): 1,240 to 1,668 s each on 16 vCPUs (AMD EPYC).", "r²SCAN relaxation of the stack in our DFT code, 10 runs (373 atoms): 466 to 1,004 s each on 16 vCPUs (AMD EPYC, Intel Xeon)."]}